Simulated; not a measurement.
{"material": "amorphous AlTaO₄ on Ge₇Sn", "family": "amorphous insulators on silicon, germanium and other cubic channels", "design": {"channel": "Ge7Sn", "host": "Al", "guest": "Ta", "share": 0.5, "nitrogen": 0}, "what": "one cell of amorphous AlTaO₄", "formula": "Al18Ta18O72", "method": "Quenched from the melt with the learned potential PET-MAD, which also gave the vibrations, and relaxed with its cell in r²SCAN (our DFT code). The gap with vibrations is from one snapshot, so its difference from the gap at rest is noisy. A gap is at Γ. It passes over one filled level for every 20 anions, and up to as many empty ones that are spread over fewer than ten atoms. The optical permittivity is from r²SCAN in VASP.", "check_against_measurements": {"summary": "This method failed its check, against internal photoemission from one group on 12 channels and photoemission from seven groups on silicon. Between channels, a change in the insulator's conduction edge over the channel's valence edge was 0.68 eV off (root mean square), where 0.5 was allowed and predicting no change gives 0.70. A change of insulator was 0.69 eV off for electrons, against 0.64, and 0.87 for holes, against 0.92. Without silica, both were about twice as far off as predicting no change. Against internal photoemission, the conduction edges of insulators other than silica lay 0.5 eV too low on silicon, on average, and 0.5 eV too high on germanium. Barriers for holes were 0.7 eV too high on average, and Al₂O₃'s and HfO₂'s on silicon 0.9 to 2.3 eV too high. Nine of the alloy channels weren't compared, SiGe among them. The channel's gap, which the barrier for electrons subtracts, is unchecked, as are the density, the permittivity and the bonds.", "properties": {}}, "caveats": ["By our own rule, a cell is partly crystallised if its cations' strongest Bragg peak is over half a perfect crystal's. Glassy ones have 0.15 to 0.4 of it, and some lie between.", "The hybrid's gaps of these glasses can miss those of real films by about 2 eV either way. Silica's is 9.9 eV against a measured 8.9 (Afanas'ev and Stesmans, 2000)."], "quench_ps": 13.8, "partly_crystallised": false, "density_g_cm3": 5.211, "optical_permittivity_zz": 3.258, "gap_ev": {"r2scan": 4.03, "hse06": 5.15, "dielectric_dependent_pbe0": 6.466, "dielectric_dependent_pbe0_with_vibrations": 6.315}, "cations": {"Al": {"anions_around": 4.5, "median_bond_angstrom": 1.792}, "Ta": {"anions_around": 5.5, "median_bond_angstrom": 1.933}}, "largest_force_left_ev_angstrom": 0.057, "structure_from_learned_potential": {"lattice_angstrom": [[11.606, 0.0, 0.0], [0.0, 11.606, 0.0], [0.0, 0.0, 11.606]], "sites_fractional": [["Ta", 0.4204, 0.5085, 0.3074], ["O", 0.8433, 0.5702, 0.2818], ["O", 0.5708, 0.4711, 0.9513], ["Ta", 0.4348, 0.3722, 0.8942], ["Al", 0.7857, 0.7108, 0.304], ["Ta", 0.9389, 0.5222, 0.1651], ["O", 0.0425, 0.1613, 0.1892], ["Ta", 0.2141, 0.5111, 0.0556], ["Al", 0.6873, 0.0279, 0.2081], ["O", 0.304, 0.7535, 0.6035], ["Al", 0.3653, 0.8952, 0.5204], ["O", 0.9687, 0.1211, 0.4696], ["O", 0.3388, 0.2648, 0.8241], ["Al", 0.2295, 0.982, 0.3424], ["Al", 0.1493, 0.3668, 0.6054], ["Al", 0.5092, 0.0414, 0.349], ["Ta", 0.9386, 0.6291, 0.9359], ["O", 0.0962, 0.518, 0.2241], ["Al", 0.3028, 0.2205, 0.0731], ["O", 0.9843, 0.0785, 0.7565], ["O", 0.0161, 0.2255, 0.9512], ["O", 0.2425, 0.2456, 0.5975], ["O", 0.3702, 0.1936, 0.2082], ["Ta", 0.0763, 0.0884, 0.9007], ["O", 0.5082, 0.3922, 0.2467], ["O", 0.9035, 0.7997, 0.3369], ["Al", 0.3235, 0.2312, 0.3474], ["O", 0.3343, 0.0075, 0.6192], ["O", 0.018, 0.3006, 0.6436], ["O", 0.8151, 0.647, 0.8303], ["O", 0.8254, 0.0216, 0.2664], ["O", 0.6687, 0.0865, 0.8044], ["O", 0.5975, 0.924, 0.2826], ["O", 0.4441, 0.1854, 0.4232], ["Ta", 0.5688, 0.0578, 0.9389], ["O", 0.0281, 0.9823, 0.012], ["O", 0.5668, 0.7042, 0.7751], ["O", 0.5273, 0.3879, 0.748], ["O", 0.8178, 0.5074, 0.0248], ["Al", 0.3309, 0.9758, 0.0741], ["O", 0.5811, 0.0308, 0.4902], ["O", 0.4894, 0.1648, 0.6797], ["O", 0.1414, 0.4706, 0.4925], ["O", 0.9319, 0.3642, 0.1468], ["Ta", 0.2132, 0.7772, 0.8826], ["O", 0.4252, 0.3124, 0.0468], ["O", 0.7892, 0.9652, 0.4921], ["O", 0.2163, 0.6693, 0.0078], ["O", 0.0558, 0.314, 0.3597], ["Al", 0.0609, 0.1681, 0.3452], ["O", 0.5206, 0.9163, 0.8851], ["O", 0.9946, 0.8997, 0.5404], ["Al", 0.0429, 0.2777, 0.0932], ["O", 0.7264, 0.8054, 0.6498], ["O", 0.2543, 0.9011, 0.9641], ["Ta", 0.3177, 0.1474, 0.6979], ["O", 0.1025, 0.6715, 0.5784], ["O", 0.9326, 0.6824, 0.0846], ["O", 0.0524, 0.7143, 0.8661], ["O", 0.4274, 0.5748, 0.6321], ["O", 0.6598, 0.2961, 0.0979], ["O", 0.7481, 0.3335, 0.8398], ["Al", 0.5033, 0.7674, 0.8973], ["O", 0.5561, 0.2326, 0.8955], ["O", 0.5866, 0.1376, 0.2491], ["O", 0.3135, 0.5875, 0.4204], ["O", 0.2125, 0.8862, 0.4647], ["O", 0.4202, 0.089, 0.0123], ["Ta", 0.6455, 0.2383, 0.7478], ["Ta", 0.9129, 0.9497, 0.3835], ["Ta", 0.2503, 0.5869, 0.5675], ["Ta", 0.7047, 0.3967, 0.9853], ["O", 0.4889, 0.6566, 0.2695], ["O", 0.7884, 0.1972, 0.6534], ["Al", 0.522, 0.2601, 0.1739], ["Ta", 0.5474, 0.7773, 0.178], ["O", 0.6813, 0.5584, 0.6331], ["Al", 0.1446, 0.4286, 0.3462], ["O", 0.4986, 0.8276, 0.5717], ["Al", 0.097, 0.0267, 0.1443], ["O", 0.1881, 0.3363, 0.0826], ["O", 0.3829, 0.9596, 0.3789], ["O", 0.7081, 0.7543, 0.1839], ["Al", 0.7094, 0.6778, 0.7282], ["O", 0.5181, 0.4811, 0.4469], ["O", 0.6154, 0.3019, 0.5754], ["Al", 0.5398, 0.1709, 0.5344], ["O", 0.314, 0.4784, 0.9304], ["O", 0.2301, 0.9649, 0.1898], ["O", 0.539, 0.7134, 0.0289], ["O", 0.2102, 0.1334, 0.3731], ["O", 0.3643, 0.7406, 0.8223], ["O", 0.2078, 0.0892, 0.801], ["O", 0.6698, 0.0258, 0.0564], ["Ta", 0.6632, 0.8668, 0.5186], ["O", 0.2278, 0.4736, 0.6824], ["O", 0.4373, 0.8866, 0.1297], ["O", 0.6922, 0.7448, 0.4217], ["Ta", 0.9393, 0.1649, 0.6262], ["Ta", 0.1238, 0.8292, 0.5921], ["Al", 0.4428, 0.7227, 0.6782], ["O", 0.2921, 0.3801, 0.3406], ["O", 0.2013, 0.1119, 0.033], ["O", 0.3211, 0.5308, 0.1708], ["O", 0.0611, 0.9909, 0.3096], ["O", 0.1535, 0.8632, 0.7476], ["O", 0.0448, 0.5096, 0.9941], ["Ta", 0.5575, 0.4677, 0.5995]]}, "structure_after_r2scan": {"lattice_angstrom": [[11.575, 0.125, -0.184], [0.125, 11.61, 0.199], [-0.184, 0.199, 11.613]], "sites_fractional": [["Ta", 0.4166, 0.5059, 0.3084], ["O", 0.8452, 0.5681, 0.2842], ["O", 0.5748, 0.4664, 0.9505], ["Ta", 0.4374, 0.3704, 0.8933], ["Al", 0.79, 0.7098, 0.31], ["Ta", 0.9318, 0.525, 0.1627], ["O", 0.0409, 0.1661, 0.1825], ["Ta", 0.214, 0.5067, 0.0488], ["Al", 0.6815, 0.0216, 0.2174], ["O", 0.3022, 0.7496, 0.6043], ["Al", 0.3655, 0.8994, 0.5215], ["O", 0.9643, 0.1244, 0.4637], ["O", 0.3416, 0.267, 0.8206], ["Al", 0.2277, 0.9862, 0.3419], ["Al", 0.1469, 0.3668, 0.6016], ["Al", 0.5078, 0.0473, 0.357], ["Ta", 0.9432, 0.6382, 0.9326], ["O", 0.0947, 0.5142, 0.2124], ["Al", 0.3059, 0.2176, 0.0699], ["O", 0.9933, 0.0758, 0.7498], ["O", 0.0196, 0.2269, 0.9403], ["O", 0.2421, 0.2452, 0.5952], ["O", 0.3689, 0.1928, 0.2099], ["Ta", 0.0798, 0.0882, 0.8989], ["O", 0.5057, 0.3896, 0.2518], ["O", 0.9076, 0.7987, 0.339], ["Al", 0.3212, 0.2311, 0.3454], ["O", 0.3358, 0.0077, 0.6212], ["O", 0.0164, 0.301, 0.6374], ["O", 0.8214, 0.6464, 0.8217], ["O", 0.8252, 0.0235, 0.2623], ["O", 0.6747, 0.083, 0.8178], ["O", 0.5988, 0.9224, 0.3057], ["O", 0.4442, 0.1888, 0.4267], ["Ta", 0.5654, 0.0536, 0.9432], ["O", 0.0279, 0.9853, 0.0124], ["O", 0.5692, 0.7037, 0.7767], ["O", 0.5319, 0.3849, 0.7512], ["O", 0.8091, 0.5249, 0.0269], ["Al", 0.3267, 0.9789, 0.0776], ["O", 0.5812, 0.0328, 0.4995], ["O", 0.4919, 0.1622, 0.6865], ["O", 0.1385, 0.4721, 0.4864], ["O", 0.9245, 0.3671, 0.1252], ["Ta", 0.2167, 0.781, 0.8829], ["O", 0.4275, 0.31, 0.0475], ["O", 0.7874, 0.9589, 0.4827], ["O", 0.2157, 0.6661, 0.0032], ["O", 0.0488, 0.3185, 0.3509], ["Al", 0.0548, 0.1723, 0.34], ["O", 0.5168, 0.9161, 0.8842], ["O", 0.997, 0.9048, 0.5401], ["Al", 0.04, 0.2814, 0.0814], ["O", 0.7234, 0.8068, 0.6453], ["O", 0.2579, 0.9004, 0.9663], ["Ta", 0.3203, 0.1459, 0.6997], ["O", 0.1024, 0.6727, 0.5756], ["O", 0.9392, 0.6806, 0.0867], ["O", 0.0487, 0.7357, 0.8697], ["O", 0.4273, 0.5717, 0.6339], ["O", 0.6626, 0.3001, 0.1084], ["O", 0.7513, 0.3269, 0.8539], ["Al", 0.5053, 0.7666, 0.8958], ["O", 0.5564, 0.2277, 0.901], ["O", 0.5848, 0.1354, 0.2528], ["O", 0.3103, 0.588, 0.4169], ["O", 0.2133, 0.8897, 0.4643], ["O", 0.4171, 0.0895, 0.0129], ["Ta", 0.6514, 0.2351, 0.7581], ["Ta", 0.9139, 0.9489, 0.3822], ["Ta", 0.2493, 0.5852, 0.5639], ["Ta", 0.7127, 0.3977, 0.9946], ["O", 0.4886, 0.6516, 0.2688], ["O", 0.791, 0.1955, 0.6606], ["Al", 0.5242, 0.2625, 0.1767], ["Ta", 0.547, 0.7742, 0.1803], ["O", 0.6812, 0.5581, 0.6344], ["Al", 0.1408, 0.4291, 0.342], ["O", 0.4967, 0.8216, 0.5665], ["Al", 0.0931, 0.0282, 0.1461], ["O", 0.1873, 0.3337, 0.0746], ["O", 0.3816, 0.9679, 0.3818], ["O", 0.7087, 0.7619, 0.1894], ["Al", 0.7092, 0.6779, 0.7232], ["O", 0.5129, 0.477, 0.4508], ["O", 0.6158, 0.2999, 0.5828], ["Al", 0.5401, 0.1716, 0.5421], ["O", 0.3136, 0.4764, 0.9267], ["O", 0.228, 0.9615, 0.1923], ["O", 0.5353, 0.7141, 0.0331], ["O", 0.2065, 0.1369, 0.3701], ["O", 0.3661, 0.7392, 0.8225], ["O", 0.2151, 0.0897, 0.8056], ["O", 0.6613, 0.0138, 0.0667], ["Ta", 0.6597, 0.8643, 0.5077], ["O", 0.2271, 0.4694, 0.6786], ["O", 0.44, 0.8922, 0.1388], ["O", 0.697, 0.7352, 0.4246], ["Ta", 0.9397, 0.166, 0.621], ["Ta", 0.1281, 0.8292, 0.5909], ["Al", 0.4427, 0.7187, 0.6777], ["O", 0.2886, 0.3799, 0.3399], ["O", 0.2039, 0.1089, 0.0344], ["O", 0.3203, 0.5272, 0.1661], ["O", 0.0597, 0.9943, 0.3076], ["O", 0.1607, 0.8669, 0.7436], ["O", 0.0442, 0.511, 0.9761], ["Ta", 0.5595, 0.4661, 0.6028]]}, "run_times": ["r²SCAN and HSE06 on the channel's crystal in our DFT code (8 atoms): 55 s on 16 vCPUs (Intel Xeon).", "melt, quench and vibrations of the glass with PET-MAD, 6 runs (108 atoms): 1,697 to 1,790 s each on 4 vCPUs (AMD EPYC).", "r²SCAN relaxation of the glass in our DFT code, 6 runs (108 atoms): 125 to 575 s each on 16 vCPUs (AMD EPYC).", "levels of the glass in our DFT code, once with HSE06 and twice with dielectric-dependent PBE0, 6 runs (108 atoms): 189 to 618 s each on 16 vCPUs (AMD EPYC, Intel Xeon).", "melt and quench of the insulator on the channel with PET-MAD, 10 runs (242 atoms): 576 to 2,138 s each on 16 vCPUs (AMD EPYC, Intel Xeon).", "r²SCAN relaxation of the stack in our DFT code, 10 runs (242 atoms): 226 to 485 s each on 16 vCPUs (AMD EPYC, Intel Xeon)."]}